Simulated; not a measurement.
{"series": "The hop of an interstitial Pt in crystals with a gap, at the charge +2", "what_changes": "the host", "about": "These values are gathered from the members' own records, and the series may have further members that aren't given here. A pair of members is compared in the methods that have both. The methods disagree on it if two put it in opposite orders, each by more than any stated margin, and it's otherwise too close to tell if one is within that margin. Signs are counted likewise. A percentage is null where the mean size is within the margin. Agreement between methods doesn't show that they're right.", "quantities": [{"quantity": "the migration volume, in Å³", "methods_and_checks": ["Plane-wave PAW DFT, from supercells' stresses, with each method on its own lattice. This kind missed its check against measurements. The main methods missed five measured migration volumes, all small, by 93% of their mean size on average. Only one was in a host with a gap, germanium, where r²SCAN has the right sign but over twice the size. No saddle's anisotropy was checked. A migration volume can depend on the supercell's size, mostly in oxides and Ge. In r²SCAN a larger supercell changed 13 of 77 migration volumes by over 10% and 0.5 Å³, with a median of 19% among those. Ten of them were among the 32 in oxides, and two among the five in Ge."], "members": [{"member": "3C-SiC", "note": "The atom that moves most is C. In its lowest form the added Pt has taken a site of C, and the lattice nearby has made room for the C that it ousted.", "r²SCAN": -4.4, "HSE06": -4.7}, {"member": "4H-SiC", "note": "The atom that moves most is C. In its lowest form the added Pt has taken a site of C, and the lattice nearby has made room for the C that it ousted."}, {"member": "anatase TiO2"}, {"member": "bixbyite In2O3"}, {"member": "bixbyite Sc2O3"}, {"member": "bixbyite Y2O3"}, {"member": "crystalline InGaZnO4 with Ga and Zn ordered", "note": "The atom that moves most is O."}, {"member": "hexagonal La2O3"}, {"member": "monoclinic ZrO2", "note": "This volume depends on the supercell, as a larger one changed it by +0.7 Å³ in r²SCAN, or 6% of the host's volume per atom."}, {"member": "polar Hf0.5Zr0.5O2 with its cations ordered"}, {"member": "quartz-type GeO2"}, {"member": "rhombohedral LaAlO3"}, {"member": "rock-salt MgO"}, {"member": "rutile GeO2"}, {"member": "rutile SnO2"}, {"member": "wurtzite BeO", "note": "In its lowest form the added Pt has taken a site of Be, and the lattice nearby has made room for the Be that it ousted."}, {"member": "zircon-type HfSiO4"}, {"member": "zircon-type ZrSiO4"}, {"member": "α-Al2O3", "note": "By the search, a change of spin on the way could lower the barrier. In its lowest form the added Pt has taken a site of Al, and the atom between the sites is the Al that it ousted."}, {"member": "β-Ga2O3"}, {"member": "θ-Al2O3"}]}]}